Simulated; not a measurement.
{"formula": "C2H6O6P2Pu", "space_group": "P2_1/c", "property": "magnetic ground state among collinear orders", "method": {"name": "r²SCAN+rVV10", "program": "dft", "known_error": "On compounds of Ce, Yb and the actinides in our tests, it told rightly whether a magnet has a net moment or is an antiferromagnet in 29 of 41, and gave moments to 30 of 43 that have no magnetic order."}, "notes": ["The moments are spins alone, and a site's is that within a sphere whose radius is about 0.4 of its atom's shortest bond.", "The values with spin–orbit coupling rest on a further run, with no atom moved and the spins started along c. All the others leave it out. A small change in an actinide's spin doesn't show that the coupling matters little.", "A partly filled 5f shell has several states in r²SCAN, and a calculation can end in one that is up to 0.1 eV per atom above the lowest, with another gap and another ranking of the magnetic orders.", "The moments on plutonium are the spins alone, without the orbital moment, which opposes the spin and is usually as large or larger. The real moments on plutonium, and their order, may be quite different, or they may vanish.", "r²SCAN puts the filled 5f levels of plutonium too high and the empty ones too low, so the real gap may be much wider than r²SCAN's."], "caution": "Some of these results are doubtful; see the notes after them.", "structure": {"cell": {"a": 7.982, "b": 10.552, "c": 9.356, "beta": 93.16}, "sites": [["Pu", "4e", 0.0887, 0.0994, 0.2712], ["H", "4e", 0.3467, 0.682, 0.9437], ["H", "4e", 0.3629, 0.0436, 0.8436], ["H", "4e", 0.367, 0.5741, 0.2083], ["H", "4e", 0.4498, 0.7583, 0.6029], ["H", "4e", 0.4452, 0.6668, 0.4449], ["H", "4e", 0.4897, 0.5547, 0.7914], ["C", "4e", 0.3734, 0.7327, 0.5071], ["C", "4e", 0.3832, 0.0265, 0.7308], ["P", "4e", 0.1795, 0.6628, 0.5522], ["P", "4e", 0.2323, 0.1155, 0.6258], ["O", "4e", 0.0562, 0.0647, 0.6523], ["O", "4e", 0.0737, 0.7344, 0.1195], ["O", "4e", 0.0923, 0.612, 0.414], ["O", "4e", 0.2208, 0.5539, 0.6571], ["O", "4e", 0.2487, 0.2545, 0.6742], ["O", "4e", 0.2669, 0.1015, 0.4667]], "relaxed_in": "r²SCAN+rVV10", "starting_structure": "a measured one from the Crystallography Open Database"}, "values": {"magnetic_order": "ferromagnetic", "kind_of_order_is_decided_in_this_method": false, "net_moment_μB_per_formula_unit": 4.0, "magnetisation_T": 0.24, "site_moments_μB": {"Pu": 3.54}, "with_spin_orbit": {"sizes_of_spin_moments_μB": {"Pu": 3.37}, "net_spin_moment_μB_per_formula_unit": 3.84}, "without_it_on_the_same_k_points": {"sizes_of_spin_moments_μB": {"Pu": 3.54}, "net_spin_moment_μB_per_formula_unit": 4.0}, "list_of_orders": [{"order": "parallel spins", "energy_meV_per_magnetic_atom": 0}, {"order": "spins opposed in none of the Pu–Pu pairs at 5.04 Å, none at 5.47 Å and all at 7.92 Å", "energy_meV_per_magnetic_atom": 0.0}, {"order": "spins opposed in all of the Pu–Pu pairs at 5.04 Å, all at 5.47 Å and none at 7.92 Å", "energy_meV_per_magnetic_atom": 0.7}, {"order": "spins opposed in none of the Pu–Pu pairs at 5.04 Å, half at 5.47 Å and none at 7.92 Å", "energy_meV_per_magnetic_atom": 0.9}]}, "ground_state": {"method": "r²SCAN+rVV10", "program": "dft", "energy_above_hull_meV_per_atom": 35}, "notes_on_the_results": {"notes": ["By their coarse meshes of k-points, the list's energies can be several meV off.", "The lowest orders that were compared lie within 1 meV per magnetic atom of each other, so in this method the crystal would order only below about 10 K, if at all, unless other pairs of spins couple more strongly.", "The magnetic order is undecided, since the lowest states are too close to rank with confidence. One of them has opposed spins and no net moment, and the values are for another.", "This is the lowest state found from 13 collinear starts. The list's distances and energies, per Pu, are from rougher runs with fewer k-points, on the structure relaxed from parallel spins. With the full k-points, and relaxed only where that promised a gain, the best other state lies within 0.1 meV per Pu of it. In the rougher runs, an opposed order at +1.3 meV per Pu has a gap in r²SCAN+rVV10 that is 0.14 eV wider than parallel spins'. The list leaves out further states, from +0.9 up."]}}